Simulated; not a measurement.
{"formula": "Ca2ScSbO6", "space_group": "P2_1/c", "property": "point defect", "of": {"defect": "interstitial H"}, "method": {"name": "r²SCAN supercell at one k-point, searched from several starting structures in PBEsol, corrected for its size, and set against HSE06's band edges", "program": "VASP 6.6.1, with our DFT code for the band edges and the permittivity, and pydefect 0.10.1 for the correction", "known_error": "This sort of defect wasn't checked systematically, but donors' levels deeper than 0.1 eV were 0.4 eV from measured ones on average, and anion vacancies' 0.6 eV; formation energies were 0.5 eV off for Schottky and Frenkel pairs, nearly all in halides, and a like calculation of neutral oxygen vacancies was 0.8 eV off."}, "notes": ["Charges from +1 to −1 were calculated, in a supercell of 80 atoms whose images lie 11.0 Å apart. There, at one mean-value k-point, away from Γ, VASP relaxed eleven defect structures with PBEsol, and then, with r²SCAN, the best at each charge that the defect held. A relaxation stops, often at its first step in the second functional, once it is predicted to gain under 4 meV more in the first or 8 meV in the second, and that gain is counted. One that runs out of steps may have up to 50 meV left. The size correction (after Kumagai and Oba) uses a static permittivity of 16 to 21 by axis.", "Only its likeliest places were calculated, so a lower one may have been missed. Only the nearest neighbours are listed, so longer bonds may be left out. HSE06 often makes so wide a gap too narrow, by a few tenths of an eV or, in the widest, by over 2 eV, so levels may lie further from one edge or both than is given, and one just inside the true gap may be missed. The edges' error also passes into the formation energies of charged states, and of those with a shallow or localised carrier.", "The remaining notes are on the crystal's structure and ground state.", "The gap in r²SCAN is typically 20 to 30% too narrow, by our tests."], "caution": "Some of these results are doubtful; see the notes after them.", "structure": {"cell": {"a": 5.49, "b": 5.643, "c": 9.582, "beta": 124.96}, "sites": [["Ca", "4e", 0.2624, 0.05, 0.7497], ["Sc", "2a", 0, 0, 0], ["Sb", "2d", 0.5, 0, 0.5], ["O", "4e", 0.1615, 0.0329, 0.2574], ["O", "4e", 0.2583, 0.6974, 0.049], ["O", "4e", 0.3582, 0.211, 0.0519]], "relaxed_in": "r²SCAN", "starting_structure": "a calculated one from the Materials Project"}, "values": {"host_band_gap_eV": 5.78, "stable_charges": null, "transition_levels": [{"charges": "+1/0", "above_valence_band_eV": null, "below_conduction_band_eV": null}, {"charges": "0/-1", "above_valence_band_eV": null, "below_conduction_band_eV": null}], "formation_energy_with_fermi_level_at_valence_band_top_eV": {"+1": -1.89, "0": null, "-1": 7.36}, "formation_energy_with_fermi_level_in_mid_gap_eV": 1.0, "growth_for_these_energies": {"favours_the_defect": "most", "chemical_potentials_from_elements_at_0_K_eV": {"H": -0.71}, "in_equilibrium_with": ["H₂ gas at 1000 K and 1 bar"]}, "unpaired_electrons": {"+1": 0, "0": 1, "-1": 0}}, "ground_state": {"method": "r²SCAN", "program": "our DFT code", "energy_above_hull_meV_per_atom": 0, "magnetic_order": "none"}, "notes_on_the_results": {"notes": ["Aligned by the mean electrostatic potential, HSE06's valence-band top lies 0.78 eV below r²SCAN's, and its conduction-band bottom 0.46 eV above r²SCAN's, whose gap is 4.54 eV with the supercell's settings. These values leave out spin–orbit coupling, which hardly changes the ground state's gap. Unless it is said below, a deep level stays put while those edges move, so its depth changes by that edge's shift.", "At a charge of +1, it has 1 O at 1.02 Å. At a charge of −1, it has 1 Sc at 1.86 Å, 2 Ca at 2.01 to 2.27 Å and 2 O at 2.10 to 2.22 Å. At a charge of 0 the defect has the localised electron. 32% of its orbital is on one Sb, with 47% in all on five O nearby. The Sb's 6 bonds to O, of 1.95 to 2.11 Å, lengthen by between 0.03 and 0.25 Å.", "The following capture's numbers are only for information, and aren't settled, since the energy of one of its two charges isn't. At a charge of 0 the defect can capture a hole from the valence-band top, which frees 4.60 eV. The atoms then move, by 1.9 amu^½ Å in mass-weighted distance, and give 1.54 eV to phonons, so the emission peaks at 3.06 eV. Of that relaxation, 0.36 eV is the correction for the cell's size, mostly for the ions' polarisation beyond it. The motion and its forces are only those within the cell. By the forces that set off that motion, the phonons' mean energy is 74 meV, and so the Huang–Rhys factor is 21. That makes the band 0.80 eV wide at half its height in the cold, and 0.84 eV at 300 K. The two states' parabolas cross 1.5 eV up, which is the classical barrier to capture without light. Any error in HSE06's gap passes into these energies.", "At a charge of 0 the electron is loosely trapped. In our tests such ones came out up to 1.1 eV deeper than in HSE06, so that charge's energy and levels aren't settled.", "These numbers aren't settled, and are only for information. The charges that came out stable are +1, 0 and −1. With the Fermi level at the valence-band top, the formation energy came out at 2.71 eV at a charge of 0. A localised carrier's energy is from an orbital of the distorted cell without it, and moves with its band edge from r²SCAN to HSE06. Counted from the valence-band top, the runs put the level (+1/0) at 4.60 eV and the level (0/−1) at 4.65 eV.", "H₂ is taken as no richer than at 1000 K and 1 bar, and all else is at 0 K. Steam and hydrogen's other gaseous compounds are counted only as solids at 0 K, so in a crystal that hydrogen reduces easily the true formation energy is higher. With the Fermi level less than 1.89 eV above the valence-band top its energy is below zero, so it would form until it had pushed the Fermi level back."]}, "run_times": {"this_property": ["Our DFT code, r²SCAN single point (20 atoms, 36 k-points): 13 s on 4 vCPUs (AMD EPYC).", "Our DFT code, HSE06 single point with band energies (20 atoms, 24 k-points, bands at 1 k-point): 56 s on 16 vCPUs (AMD EPYC).", "Our DFT code, r²SCAN single point with band energies (20 atoms, 72 k-points, bands at 4 k-points): 20 s on 4 vCPUs (AMD EPYC).", "Our DFT code, r²SCAN DFPT Γ-point phonons, permittivity and Born charges with their ground state (20 atoms, 36 k-points, further k-points of its own for the field's response): 42 s on 16 vCPUs (AMD EPYC).", "pydefect, finite-size charge corrections, 17 runs: 2 to 4 s each on 4 vCPUs, summing to 45 s.", "Its runs, timed or not, include those on the perfect crystal, and any on an element, but not those behind its hull of competing phases."]}}